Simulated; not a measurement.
{"material": "amorphous SiO₂", "defect": "Cd in place of Si", "method": "These results are calculated by density functional theory, in the hybrid HSE06 unless a key names another functional. The film is modelled by 6 periodic cells, with no surface, which were chosen from 12 for a low energy, a wide gap and few dangling bonds. First the learned potential PET-MAD-S 1.6 quenched them from the melt at about 80 K/ps, with springs to keep hot anions from pairing. r²SCAN then aged each by keeping whichever of over 100 local disturbances lowered it, and r²SCAN+rVV10 relaxed it to zero stress. Plain r²SCAN then relaxed its atoms once more. Each site is a random Si atom of a cell. The film only relaxes about the defect, and isn't melted or annealed with it, so an impurity that was there during growth may be bonded otherwise. Our plane-wave PAW DFT code relaxed each charge at fixed volume and spin, first in r²SCAN (500 eV) from distorted starts and from the neighbouring charges' structures, and then in HSE06 (450 eV) from the best of those, at the k-point (¼, ¼, ¼), with Γ too for the band edges. Spin–orbit coupling and zero-point motion are left out. Charged cells have Kumagai and Oba's correction, and vertical levels that of Gake et al., both in our own code, with the film's dielectric constants from perturbation theory in r²SCAN, at Γ in one to three of its cells.", "known_error": "In our tests, mostly on vacancies, H and main-group guests in oxides and nitrides, a site's thermodynamic level in HSE06 moved by 0.05 eV in VASP at the same structures (root mean square), by 0.2 in a cell four times as large, and by 0.2 with 60% more starts, which moved a mean of six sites by 0.1. Most hardly moved, and a few by 1 eV or more. Those starts moved HSE06's vertical levels by 0.4 eV, and formation energies in both HSE06 and r²SCAN by 0.2, apart from two sites in Si₃N₄. Where we compared them, HSE06's gaps of such cells lay from about 1.5 eV under measured ones (SiO₂ and AlN) to about 1 over (Nb₂O₅), so whether a level near an edge is in a real film's gap isn't settled.", "check_against_measurements": "In HSE06, eleven vertical levels in amorphous oxides were 0.9 eV from measured absorption, photoemission and detrapping energies (root mean square), which misses our bar of 0.6, though an absorption also has the attraction that these leave out. The error in a change was 1.2 eV, against 2.1 for predicting none. HSE06's thermodynamic levels in two silicate glasses failed against redox potentials in melts: under 80% of pairs were in order, and changes were worse than predicting none. A melt compensates each charge and these cells don't, and the errors follow the defect's charge, by about 1 eV for each unit.", "warnings": ["Some of these results are doubtful; see the notes after them."], "definitions": "A level is the Fermi level at which two relaxed charges are equal in energy, whatever barrier lies between them. A vertical level keeps the atoms of its first charge, and has no attraction between electron and hole. Each method's edges are its own highest filled and lowest empty levels of the same cell with nothing added. They can be tail states, and they and the film's own traps can lie on the miscoordinated atoms that a fast quench leaves. U is the level at which a charge gains an electron less that at which it loses one. It is given only at sites where every carrier is on or beside the defect, and the spin on the Cd changes in both steps with no bond between anions made or broken, so its mean needn't be the difference of the mean levels. A carrier counts as spread if under about half of it lies in a sphere of 15 atoms' volume. So small a cell can't hold a shallow, hydrogen-like state. A state with no unpaired electron is spin-restricted. Each method has its own state of each charge, which is the lowest that it found, except that one with a spread carrier has to be 0.7 eV lower to count, and one with a carrier trapped elsewhere 0.5 eV. Charges that weren't tried can be lower, as the film itself can trap further carriers. A bond is any contact within 0.45 Å of the covalent radii's sum that no third atom bridges at over 80°. Formation energies have the Fermi level at the method's own valence edge, and exchange atoms with hcp Cd and Si. They leave out what the glass itself gained, where undoing the defect shows a gain. If the Cd held all the change, its formal valence would be the charge plus 4. An atom's spin or share is that in its Voronoi cell.", "charges_tried": ["0", "−1", "−2"], "site": "4 of 6", "place_angstrom": [8.23, 4.77, 2.11], "bonds_of_the_Si_that_was_there_in_r2scan": "O at 1.61, O at 1.62, O at 1.62, O at 1.63 Å", "the_host_cells_atoms_by_number_of_bonds_in_r2scan": {"O": {"2": 72}, "Si": {"4": 36}}, "structure_before_relaxing_made_from_the_r2scan_host": {"lattice_angstrom": [[11.41, 0.223, 0.147], [0.223, 12.046, -0.093], [0.147, -0.094, 12.041]], "positions_angstrom": {"O1": [6.45, 6.72, 9.76], "O2": [2.23, 5.91, 9.3], "O3": [4.02, 2.93, 5.45], "O4": [10.4, 8.56, 7.47], "O5": [5.74, 7.65, 3.22], "O6": [7.11, 5.96, 4.76], "O7": [0.32, 7.21, 5.34], "O8": [8.82, 6.35, 10.98], "O9": [1.37, 2.46, 5.57], "O10": [2.19, 7.84, 0.59], "O11": [10.82, 7.59, 9.81], "O12": [8.54, 3.82, 3.38], "O13": [9.56, 9.75, 0.67], "O14": [0.62, 6.13, 2.06], "O15": [2.11, 3.49, 10.1], "O16": [2.99, 0.72, 0.73], "O17": [9.32, 1.79, 11.4], "O18": [7.53, 3.39, 10.34], "O19": [2.1, 5.39, -0.1], "O20": [8.38, 8.29, 9.2], "O21": [4.98, 0.57, 4.84], "O22": [0.73, 9.84, 1.33], "O23": [10.17, 10.09, 9.67], "O24": [11.16, 5.97, 7.54], "O25": [3.62, 11.52, 2.97], "O26": [10.0, 3.88, 6.52], "O27": [7.49, 8.54, 4.92], "O28": [10.43, 8.42, 2.69], "O29": [8.2, 3.86, 0.78], "O30": [3.13, 5.92, 2.19], "O31": [2.86, -0.24, 10.22], "O32": [2.95, 11.1, 7.57], "O33": [11.42, 5.29, 10.76], "O34": [10.65, 7.32, 0.34], "O35": [8.27, 2.16, 5.46], "O36": [7.47, 8.48, 11.68], "O37": [3.11, 10.21, 0.08], "O38": [9.35, 5.94, 2.15], "O39": [6.85, 1.59, 12.06], "O40": [8.44, 2.44, 8.03], "O41": [0.8, 11.22, 8.96], "O42": [5.89, 10.27, 3.75], "O43": [2.76, 7.3, 4.4], "O44": [5.35, 11.64, 11.32], "O45": [9.19, 6.81, 5.99], "O46": [11.1, 11.71, 11.49], "O47": [2.26, 4.69, 4.49], "O48": [6.73, 4.58, 8.16], "O49": [2.59, 4.38, 7.09], "O50": [1.54, 11.88, 5.49], "O51": [7.61, 9.15, 2.22], "O52": [5.39, 0.44, 1.81], "O53": [3.8, 2.08, 2.99], "O54": [6.28, 2.6, 3.87], "O55": [11.81, 1.99, 10.95], "O56": [10.29, 11.2, 2.79], "O57": [11.46, 3.49, 8.66], "O58": [3.84, 10.42, 5.31], "O59": [6.74, 5.4, 2.25], "O60": [1.11, 9.35, 10.81], "O61": [11.14, 1.33, 4.03], "O62": [2.44, 7.03, 6.97], "O63": [10.72, 1.42, 1.46], "O64": [1.68, 9.3, 5.96], "O65": [4.7, 5.42, 4.09], "O66": [1.8, 1.4, 8.53], "O67": [9.22, 4.8, 8.84], "O68": [4.54, 5.96, 8.07], "O69": [8.6, 1.27, 3.06], "O70": [7.46, 11.13, 0.4], "O71": [6.77, 7.05, 7.12], "O72": [10.57, 1.37, 6.57], "Si73": [7.89, 2.45, 3.93], "Si74": [3.82, 0.72, 2.11], "Si75": [6.12, 0.23, 0.39], "Si76": [1.97, 6.35, 1.17], "Si77": [8.0, 2.65, 11.69], "Si78": [2.95, 5.78, 7.85], "Si79": [3.76, 11.54, 11.54], "Si80": [0.41, 1.15, 5.37], "Si81": [2.25, 11.88, 8.77], "Si82": [7.95, 3.77, 8.85], "Si83": [1.83, 7.72, 5.65], "Si84": [2.46, 10.69, 6.08], "Si85": [10.61, 7.2, 6.61], "Si86": [1.05, 2.46, 9.49], "Si87": [10.56, 6.99, 1.92], "Si88": [4.66, 11.19, 4.19], "Si89": [10.52, 4.55, 7.9], "Si90": [2.54, 3.59, 5.66], "Si91": [7.95, 9.63, 0.71], "Si92": [9.93, 8.66, 9.0], "Si93": [10.43, 6.55, 10.97], "Si94": [10.15, 0.79, 2.86], "Si95": [11.5, 10.68, 10.33], "Si96": [10.6, 9.87, 1.92], "Si97": [6.05, 6.09, 3.54], "Si98": [10.74, 1.23, 11.89], "Si99": [1.75, 9.32, 0.18], "Si100": [3.17, 5.84, 3.8], "Si101": [6.7, 8.92, 3.54], "Si102": [7.73, 7.46, 10.43], "Si103": [1.66, 4.98, 10.49], "Si104": [4.8, 2.09, 4.31], "Si105": [9.32, 2.41, 6.65], "Si106": [7.63, 7.13, 5.74], "Si107": [6.13, 6.09, 8.27], "Cd108": [8.23, 4.77, 2.11]}}, "gap_in_hse06_ev": 7.47, "gap_in_r2scan_ev": 6.37, "levels": [{"charges": "0/−1", "above_valence_edge_in_hse06_ev": 3.63, "below_conduction_edge_in_hse06_ev": 3.84, "above_valence_edge_in_r2scan_ev": 2.47, "notes_on_hse06": ["Here the spin changes on the atoms beside the Cd, and hardly on the Cd itself."]}, {"charges": "−1/−2", "above_valence_edge_in_hse06_ev": 3.74, "below_conduction_edge_in_hse06_ev": 3.73, "above_valence_edge_in_r2scan_ev": 3.05, "notes_on_hse06": ["Here the spin changes on the atoms beside the Cd, and hardly on the Cd itself."]}], "vertical_levels": [{"from_charge": "0", "to_charge": "−1", "above_valence_edge_in_hse06_ev": 7.85, "below_conduction_edge_in_hse06_ev": -0.38, "notes_on_hse06": ["Here it lies within the conduction band."]}, {"from_charge": "−1", "to_charge": "0", "above_valence_edge_in_hse06_ev": 1.31, "below_conduction_edge_in_hse06_ev": 6.16}, {"from_charge": "−1", "to_charge": "−2", "above_valence_edge_in_hse06_ev": 5.44, "below_conduction_edge_in_hse06_ev": 2.03}, {"from_charge": "−2", "to_charge": "−1", "above_valence_edge_in_hse06_ev": 2.63, "below_conduction_edge_in_hse06_ev": 4.84}], "states_in_hse06": [{"charge": "0", "unpaired_electrons": 0, "carriers": "on or beside the defect", "lowest_of_the_charges_tried_at_fermi_levels": "below 3.63 eV", "formation_energy_in_r2scan_ev": 8.95, "bonds_of_the_added_Cd": "O at 2.01, O at 2.02, O at 2.41, O at 2.51 Å", "new_bonds_between_anions": ["O12–O59 at 1.44 Å"], "other_minima": [{"uncorrected_energy_over_this_in_hse06_ev": 2.87, "unpaired_electrons": 0}], "unpaired_electrons_tried_in_either_method": [0, 2], "starts": {"HSE06": 2, "r²SCAN": 25}, "largest_force_ev_per_angstrom": 0.021, "relaxed_positions_of_atoms_that_moved_over_0.15_angstrom": {"O1": [6.54, 6.53, 10.02], "O3": [3.86, 2.8, 5.33], "O4": [10.09, 8.41, 7.54], "O5": [5.95, 7.33, 3.3], "O6": [6.86, 5.79, 5.27], "O7": [0.26, 7.08, 5.58], "O8": [8.99, 6.26, 11.11], "O12": [7.82, 4.14, 3.42], "O13": [9.49, 9.83, 0.79], "O14": [0.75, 6.24, 2.07], "O15": [2.24, 3.56, 10.14], "O16": [3.1, 0.67, 0.42], "O17": [9.59, 2.17, 11.14], "O18": [7.27, 2.9, 10.16], "O19": [2.28, 5.53, -0.12], "O20": [8.34, 8.37, 9.59], "O21": [4.73, 0.34, 4.77], "O22": [0.74, 10.13, 1.15], "O23": [10.21, 10.19, 9.47], "O24": [11.01, 5.9, 7.8], "O25": [4.03, 11.33, 2.47], "O27": [7.42, 8.37, 5.19], "O28": [10.77, 8.7, 2.74], "O29": [7.58, 3.29, 0.68], "O30": [3.23, 6.04, 2.23], "O31": [3.13, -0.39, 9.89], "O32": [2.92, 11.22, 7.22], "O33": [11.56, 5.38, 10.86], "O34": [10.78, 7.49, 0.41], "O35": [8.27, 2.37, 5.28], "O36": [7.52, 8.15, 12.07], "O37": [3.13, 10.18, -0.14], "O38": [9.48, 6.34, 2.41], "O39": [7.52, 0.74, 11.6], "O40": [8.28, 2.3, 7.82], "O41": [0.91, 11.32, 8.86], "O42": [5.83, 9.97, 3.87], "O43": [2.54, 7.31, 4.4], "O44": [5.48, 11.4, 11.16], "O45": [9.15, 6.56, 6.05], "O46": [10.99, 11.81, 11.3], "O47": [2.13, 4.66, 4.42], "O50": [1.35, 11.87, 5.24], "O51": [7.83, 8.94, 2.57], "O52": [5.52, 0.87, 1.37], "O53": [3.67, 1.87, 2.88], "O54": [6.09, 2.29, 3.87], "O55": [12.11, 1.92, 10.96], "O56": [10.31, 11.44, 2.72], "O58": [3.45, 10.28, 4.82], "O59": [6.62, 4.74, 2.88], "O61": [11.12, 1.6, 3.88], "O63": [10.72, 1.54, 1.31], "O64": [1.5, 9.29, 6.01], "O65": [4.49, 5.46, 4.36], "O66": [2.02, 1.47, 8.51], "O67": [9.15, 4.44, 9.02], "O69": [8.62, 1.59, 2.89], "O70": [7.05, 10.71, 0.86], "O71": [6.93, 7.07, 7.5], "O72": [10.44, 1.32, 6.39], "Si73": [7.66, 2.51, 3.81], "Si74": [3.96, 0.71, 1.79], "Si75": [6.24, -0.04, 0.25], "Si76": [2.08, 6.47, 1.17], "Si77": [8.0, 2.28, 11.47], "Si79": [3.88, 11.45, 11.29], "Si80": [0.32, 1.22, 5.24], "Si81": [2.38, 11.91, 8.56], "Si82": [7.83, 3.52, 8.81], "Si84": [2.28, 10.69, 5.83], "Si85": [10.49, 7.04, 6.77], "Si86": [1.25, 2.47, 9.51], "Si87": [10.73, 7.22, 2.03], "Si88": [4.59, 10.98, 3.95], "Si89": [10.47, 4.41, 8.08], "Si91": [7.94, 9.4, 1.03], "Si93": [10.59, 6.65, 11.08], "Si94": [10.14, 1.01, 2.73], "Si95": [11.52, 10.79, 10.18], "Si96": [10.67, 10.09, 1.9], "Si97": [5.98, 5.85, 3.95], "Si98": [10.82, 1.34, 11.73], "Si99": [1.73, 9.43, 0.07], "Si100": [3.02, 5.88, 3.82], "Si101": [6.76, 8.68, 3.74], "Si102": [7.79, 7.33, 10.7], "Si104": [4.59, 1.86, 4.24], "Si106": [7.61, 6.99, 6.03], "Si107": [6.17, 6.02, 8.49], "Cd108": [8.55, 4.95, 1.28]}}, {"charge": "−1", "unpaired_electrons": 1, "carriers": "on or beside the defect", "lowest_of_the_charges_tried_at_fermi_levels": "above 3.63 eV and below 3.74 eV", "formation_energy_in_r2scan_ev": 11.42, "correction_included_in_hse06_ev": 0.33, "bonds_of_the_added_Cd": "O at 2.07, O at 2.08, O at 2.09, O at 2.42 Å", "atoms_with_most_spin": [{"atom": "O12", "spin": 0.9, "from_the_added_atom_angstrom": 2.4, "bonds": "Si at 1.65, Cd at 2.42 Å"}], "unpaired_electrons_tried_in_either_method": [1], "starts": {"HSE06": 3, "r²SCAN": 14}, "largest_force_ev_per_angstrom": 0.035, "relaxed_positions_of_atoms_that_moved_over_0.15_angstrom": {"O1": [6.55, 6.45, 9.88], "O3": [3.91, 2.94, 5.33], "O4": [9.99, 8.31, 7.52], "O5": [5.57, 7.77, 3.6], "O6": [6.96, 5.85, 4.75], "O7": [0.25, 7.16, 5.6], "O8": [8.94, 6.18, 11.05], "O12": [8.61, 3.77, 3.67], "O13": [9.42, 9.74, 0.82], "O16": [3.11, 0.66, 0.57], "O17": [9.58, 2.1, 11.23], "O18": [7.3, 2.94, 10.31], "O19": [2.27, 5.46, -0.14], "O20": [8.29, 8.32, 9.56], "O22": [0.67, 10.02, 1.12], "O23": [10.2, 10.1, 9.45], "O24": [10.98, 5.8, 7.7], "O25": [4.1, 11.42, 2.66], "O26": [9.91, 3.68, 6.64], "O27": [7.53, 8.39, 5.2], "O28": [10.74, 8.56, 2.73], "O29": [7.58, 3.05, 0.89], "O31": [2.98, -0.33, 10.06], "O32": [3.0, 11.18, 7.37], "O35": [8.18, 1.91, 5.51], "O36": [7.46, 8.05, 12.02], "O38": [9.43, 6.24, 2.4], "O39": [7.5, 0.65, 11.53], "O40": [8.37, 2.14, 8.04], "O42": [6.15, 10.32, 4.03], "O43": [2.47, 7.36, 4.36], "O44": [5.41, 11.39, 11.18], "O45": [9.18, 6.46, 5.91], "O46": [10.98, 11.74, 11.28], "O47": [2.09, 4.7, 4.43], "O48": [6.66, 4.32, 8.22], "O50": [1.53, 11.89, 5.32], "O51": [7.72, 8.84, 2.55], "O52": [5.59, 0.81, 1.4], "O55": [12.08, 1.87, 10.98], "O57": [11.46, 3.37, 8.76], "O58": [3.72, 10.38, 5.02], "O59": [6.08, 5.53, 2.23], "O65": [4.47, 5.6, 4.4], "O67": [9.11, 4.45, 8.99], "O70": [7.0, 10.6, 0.79], "O71": [6.92, 6.78, 7.26], "O72": [10.55, 1.23, 6.49], "Si74": [4.05, 0.75, 1.89], "Si75": [6.23, -0.1, 0.23], "Si77": [7.99, 2.21, 11.59], "Si79": [3.81, 11.45, 11.4], "Si81": [2.33, 11.89, 8.64], "Si82": [7.84, 3.44, 8.89], "Si84": [2.44, 10.7, 5.93], "Si85": [10.45, 6.99, 6.71], "Si87": [10.66, 7.08, 2.0], "Si89": [10.41, 4.34, 8.03], "Si91": [7.87, 9.29, 1.01], "Si92": [9.8, 8.6, 9.08], "Si95": [11.49, 10.72, 10.16], "Si97": [5.8, 6.14, 3.63], "Si100": [3.0, 5.91, 3.83], "Si101": [6.74, 8.84, 3.84], "Si102": [7.75, 7.24, 10.64], "Si105": [9.25, 2.19, 6.67], "Si106": [7.63, 6.88, 5.79], "Si107": [6.18, 5.87, 8.37], "Cd108": [8.0, 4.94, 1.64]}}, {"charge": "−2", "unpaired_electrons": 0, "lowest_of_the_charges_tried_at_fermi_levels": "above 3.74 eV", "formation_energy_in_r2scan_ev": 14.46, "correction_included_in_hse06_ev": 1.46, "bonds_of_the_added_Cd": "O at 2.10, O at 2.12, O at 2.13, O at 2.15 Å", "unpaired_electrons_tried_in_either_method": [0], "starts": {"HSE06": 2, "r²SCAN": 9}, "largest_force_ev_per_angstrom": 0.035, "relaxed_positions_of_atoms_that_moved_over_0.15_angstrom": {"O1": [6.54, 6.47, 9.9], "O3": [3.94, 3.0, 5.28], "O4": [9.98, 8.34, 7.53], "O5": [5.56, 7.86, 3.61], "O6": [6.9, 5.95, 4.81], "O7": [0.23, 7.19, 5.61], "O8": [8.96, 6.19, 11.04], "O12": [8.67, 3.73, 3.78], "O13": [9.45, 9.75, 0.85], "O16": [3.12, 0.64, 0.58], "O17": [9.56, 2.13, 11.24], "O18": [7.29, 2.97, 10.28], "O19": [2.3, 5.46, -0.16], "O20": [8.29, 8.33, 9.59], "O21": [4.79, 0.59, 4.91], "O22": [0.71, 10.05, 1.1], "O23": [10.18, 10.12, 9.46], "O24": [10.98, 5.82, 7.69], "O25": [4.11, 11.43, 2.67], "O26": [9.91, 3.7, 6.63], "O27": [7.53, 8.46, 5.23], "O28": [10.83, 8.57, 2.72], "O29": [7.5, 3.07, 0.87], "O31": [2.96, -0.32, 10.06], "O32": [3.0, 11.2, 7.38], "O33": [11.56, 5.36, 10.82], "O34": [10.74, 7.45, 0.36], "O35": [8.2, 1.81, 5.52], "O36": [7.49, 8.06, 12.05], "O37": [3.1, 10.15, -0.08], "O38": [9.38, 6.35, 2.37], "O39": [7.48, 0.68, 11.48], "O40": [8.38, 2.18, 8.03], "O41": [0.85, 11.28, 8.83], "O42": [6.15, 10.39, 4.08], "O43": [2.41, 7.4, 4.33], "O44": [5.41, 11.39, 11.16], "O45": [9.15, 6.5, 5.93], "O46": [10.97, 11.77, 11.28], "O47": [2.08, 4.74, 4.43], "O48": [6.66, 4.37, 8.21], "O50": [1.54, 11.91, 5.32], "O51": [7.72, 8.93, 2.58], "O52": [5.59, 0.79, 1.38], "O53": [3.86, 2.0, 2.88], "O55": [12.05, 1.9, 11.0], "O58": [3.71, 10.37, 5.03], "O59": [6.09, 5.61, 2.26], "O60": [1.08, 9.41, 10.65], "O65": [4.43, 5.69, 4.41], "O67": [9.11, 4.48, 8.98], "O70": [7.04, 10.61, 0.73], "O71": [6.93, 6.86, 7.3], "Si74": [4.07, 0.74, 1.89], "Si75": [6.24, -0.09, 0.2], "Si77": [7.96, 2.25, 11.58], "Si79": [3.82, 11.45, 11.4], "Si82": [7.84, 3.47, 8.88], "Si84": [2.43, 10.73, 5.93], "Si85": [10.43, 7.01, 6.72], "Si87": [10.66, 7.1, 1.98], "Si89": [10.4, 4.36, 8.02], "Si91": [7.9, 9.31, 1.03], "Si92": [9.79, 8.61, 9.09], "Si95": [11.48, 10.74, 10.16], "Si97": [5.78, 6.22, 3.65], "Si99": [1.7, 9.36, 0.04], "Si100": [2.97, 5.96, 3.83], "Si101": [6.75, 8.91, 3.87], "Si102": [7.76, 7.24, 10.68], "Si105": [9.25, 2.2, 6.64], "Si106": [7.61, 6.94, 5.82], "Si107": [6.19, 5.91, 8.39], "Cd108": [8.04, 4.77, 2.01]}}], "notes_on_the_results": {"warnings": ["HSE06 often shares a hole between two O in silica, as at five of our six sites of Al there, where spin resonance finds it on one."]}}